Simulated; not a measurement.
{"formula": "Ba2Pd2Al", "space_group": "C2/c", "property": "optical response and colour of a metal", "method": {"name": "r²SCAN", "program": "dft", "known_error": "In our tests on 21 metals, its reflectance near 633 nm missed the measured one by 4 percentage points in the median, but by 19 to 28 in copper, TiN and AuAl₂, and in an earlier test by 38 in VN."}, "notes": ["The spectrum is that of independent particles, without local fields or spin–orbit coupling. The free electrons' damping isn't calculated, but taken as 0.1 eV. The transitions between bands are smeared by 0.1 eV, and their lifetimes, which would smooth peaks and dips, are left out.", "A reflectance is a flat surface's at normal incidence, and the colour is that of its mirror reflection in daylight. They and ε are means over polarisations. The film is free-standing and has that mean ε, and the sunlight is AM1.5G. The sphere is far smaller than the wavelength, and a value for a range is a mean over photon energy.", "The lowest plasmon is taken as the first energy at which ε₁ rises through zero with an ε₂ under 2, or under 5 if that zero is sharp. The strongest peak of energy loss can lie far higher."], "caution": "The crystal's structure or ground state is in some doubt; see the notes after the results.", "structure": {"cell": {"a": 10.845, "b": 6.369, "c": 8.095, "beta": 103.2}, "sites": [["Ba", "8f", 0.1509, 0.1268, 0.1477], ["Pd", "8f", 0.1165, 0.3774, 0.5073], ["Al", "4e", 0, 0.6019, 0.25]], "relaxed_in": "r²SCAN", "starting_structure": "a calculated one from the Alexandria database"}, "values": {"unscreened_plasma_energy_of_free_electrons_eV": 2.43, "least_unscreened_plasma_energy_over_polarisations_eV": 1.71, "polarisation_of_plasmon_and_onset": "in the direction in which the crystal conducts best", "lowest_plasmon_eV": 7.08, "interband_onset_eV": null, "reflectance_percent": {"450 nm": 46, "550 nm": 52, "633 nm": 57, "650 nm": 57}, "permittivity_at_633_nm": {"ε1": -4.8, "ε2": 14}, "interband_ε2": {"0.5 eV": 51, "0.75 eV": 48, "1 eV": 37, "1.25 eV": 25, "1.5 eV": 18, "2 eV": 13, "3 eV": 6.9, "5 eV": 4.5}, "plasmonic_quality_−ε1/ε2_at_633_nm": 0.34, "colour_CIELAB": {"L*": 78, "a*": 1, "b*": 7, "C*": 7}, "sunlight_absorbed_by_an_opaque_piece_percent": 43, "daylight_through_a_10_nm_film_percent": 37, "width_of_hyperbolic_range_eV": 0.0, "absorption_of_a_small_sphere_in_water_um2_per_um3": {"400 to 700 nm": 27, "700 to 1350 nm": 6.3}, "mean_interband_ε2_from_800_to_2500_nm": 35}, "ground_state": {"method": "r²SCAN", "program": "dft", "energy_above_hull_meV_per_atom": 29, "magnetic_order": "none"}, "notes_on_the_results": {"notes": ["The free electrons' plasma energy is 2.43 eV (3.2 at 22° from c, 2.1 at 35° from a and 1.7 along b). The plasmon is given for light polarised in the direction in which the crystal conducts best. That polarisation's ε₁ first rises through zero at 0.66 eV, but with an ε₂ of 62 that is too damped to count as a plasmon. The lowest zero that is sharp, or has little loss, is the plasmon at 7.08 eV.", "For light polarised in the direction in which the crystal conducts best, the ε₂ of the transitions between bands is already over 1 at 0.3 eV, the lowest energy that is looked at, so no onset is given. A clear window, in which it stays under 1 just above the plasmon, is looked for only where the plasmon lies under 5 eV.", "At 633 nm, by axis, ε is −9.9 + 12i at 30° from c, −3.2 + 17i at 44° from a and −1.4 + 13i along b. Depending on the polarisation, the reflectance runs from 49 to 66%, a contrast of 17 points.", "The absorption of a small sphere of it in water has no strong, clear peak between 0.5 and 5 eV, but rises to 98 μm² per μm³ by 5 eV. The sphere's plasmon needs ε₁ near −3.5 and a small ε₂.", "From 2.86 eV to 3.86 eV, ε₁ is negative for one polarisation and positive for another, and that is the widest of several such stretches. But to count as hyperbolic it has to be larger in size than ε₂ in both, and no such range is 0.05 eV wide. Within that stretch it comes nearest at 3.56 eV, where ε is −1.7 + 5.4i at 37° from a and 2.1 + 7.6i along b.", "The remaining notes are on the crystal's structure and ground state.", "Another structure of this formula, one from Alexandria in space group R-3m, lies 17 meV per atom below the crystal."]}, "run_times": {"this_property": ["r²SCAN single point with independent-particle optics (10 atoms, 240 k-points, 175 bands, k·p interpolation between the k-points): 2.6 min on 16 vCPUs (Intel Xeon)."]}}